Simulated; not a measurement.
{"formula": "TlYCu2F8", "space_group": "I422", "property": "orbital make-up of the electronic states", "method": {"name": "r²SCAN+U (U = 3 eV on Cu), with Löwdin's projections of the states", "program": "our DFT code", "known_error": "In our tests on eleven compounds of Cr to Ni, VASP's U, which acts on other orbitals than our DFT code's, gave the d states 1 to 9 points more of the valence edge, in one made the lowest empty state another band's, and moved the d states' centre up by up to 0.4 eV and the anion's p down by up to 0.6 in the five where those were compared, while another choice of orbitals often changes a share by 10 to 60% of itself."}, "notes": ["Our DFT code projects the states on free atoms' orbitals, made orthogonal by Löwdin's method, and our own script averages over energy, so counts and shares are approximate.", "A shell's centre is the mean energy of the middle 80% of its filled states, over all its element's atoms, and its marks are the means around their 10% and 90% points. Its count includes its share of the bonds, so a formally empty shell has one too.", "What a shell has below the lowest energy that is counted, as in the 2s bands of N, O and F, is left out, so its count can be short.", "Energies are from the valence-band top, and states are counted down to −12 eV, or −17 for Tl 6s. A shell may have gaps between its marks, so its centre is a mean and needn't be a level. Weight in a distant band can pull a mark far out, and the centre too.", "The U lowers the filled states of the shell that it acts on and raises the empty ones, so these figures depend on its size.", "The shares of the highest filled and the lowest empty state are means over any states that are degenerate with them. Those within 0.3 eV can differ, since a flatter band nearby can outweigh that state.", "The rest of the states lies in shells that aren't named, such as most elements' outer s, or in no orbital, as between the atoms. Most metals' empty p shells aren't projected on, so their neighbours' counts and shares take in part of that weight.", "The d shell of Y is wide enough to take in part of the neighbours' states, so its weight in the filled states can be too high.", "These states are calculated without spin–orbit coupling, which would split Tl 6p.", "The remaining notes are on the crystal's structure and ground state.", "In our tests on five chlorides and bromides, the gap in r²SCAN with a U was up to 1.5 eV too narrow. We have tested no fluoride, whose gap may be several eV too narrow.", "r²SCAN+U can choose the wrong magnetic order, or give one to a crystal that really has none.", "Where Cu is beyond divalent, the gap and the moments can be false: r²SCAN with a U gave both to LaCuO₃, whose films are paramagnetic metals (Wang et al., arXiv:2504.07369, 2025)."], "caution": "The crystal's structure or ground state is in some doubt; see the notes after the results.", "values": {"filled_shells": {"Tl 6s": {"electrons_per_atom": 1.9, "centre_eV": -1.42, "lower_mark_eV": -5.0, "upper_mark_eV": 0.0}, "Tl 6p": {"electrons_per_atom": 0.4, "centre_eV": -3.52, "lower_mark_eV": -4.9, "upper_mark_eV": -2.1}, "Y 4d": {"electrons_per_atom": 0.9, "centre_eV": -4.11, "lower_mark_eV": -5.6, "upper_mark_eV": -2.3}, "Cu 3d": {"electrons_per_atom": 9.1, "centre_eV": -3.52, "lower_mark_eV": -5.7, "upper_mark_eV": -1.8}, "F 2p": {"electrons_per_atom": 5.6, "centre_eV": -3.33, "lower_mark_eV": -5.2, "upper_mark_eV": -1.8}}, "shares_within_0.3_eV_of_the_valence_band_top_percent": {"Tl 6s": 58, "F 2p": 36, "Cu 3d": 3, "the rest": 3}, "shares_within_0.3_eV_of_the_conduction_band_bottom_percent": {"Cu 3d": 76, "F 2p": 19, "Y 4d": 1, "the rest": 3}, "shares_of_the_highest_filled_state_percent": {"Tl 6s": 60, "F 2p": 37, "Cu 3d": 1, "the rest": 1}, "shares_of_the_lowest_empty_state_percent": {"Cu 3d": 76, "F 2p": 18, "Y 4d": 2, "the rest": 3}}, "structure": {"cell": {"a": 5.821, "c": 10.18}, "sites": [["Tl", "2a", 0, 0, 0], ["Y", "2b", 0, 0, 0.5], ["Cu", "4d", 0, 0.5, 0.25], ["F", "16k", 0.1291, 0.2999, 0.6236]], "relaxed_in": "r²SCAN+U (U = 3 eV on Cu)", "starting_structure": "a calculated one, made by putting other elements into a structure from the Materials Project or the Crystallography Open Database and relaxing it with the learned potential PET-OMat"}, "ground_state": {"method": "r²SCAN+U", "program": "our DFT code", "energy_above_hull_meV_per_atom": 38, "magnetic_order": "antiferromagnetic", "kind_of_order_is_decided_in_this_method": false}, "notes_on_the_results": {"notes": ["The remaining notes are on the crystal's structure and ground state.", "The magnetic order is undecided, since the lowest states are too close to rank with confidence.", "The gap depends on the order: in r²SCAN+U and on the same k-points, another state, with a net moment of 2.0 μB per formula unit, has a gap that is 0.14 eV narrower.", "The electrons with a U may settle in several states, and this is the lowest that a search found in this cell."]}, "run_times": {"this_property": ["Our DFT code, r²SCAN+U single point with density of states (24 atoms, 75 k-points, 600-point k-mesh for the density of states, spin-polarised): 2.8 min on 16 vCPUs (Intel Xeon)."]}}